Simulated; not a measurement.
{"formula": "B4C", "space_group": "Cm", "property": "point defect", "of": {"defect": "F on C's site", "site": ["C", "2a", 0.8176, 0, 0.701]}, "method": {"name": "DD-RSH-CAM supercell at one k-point, with the atoms relaxed from where r²SCAN left them after a search in PBEsol, and corrected for its size, with r²SCAN's changes of energy in a larger supercell of 315 atoms", "program": "VASP 6.6.1, with our DFT code for the band gap and the permittivities, and pydefect 0.10.1 for the correction", "known_error": "This sort of defect wasn't checked systematically, but donors' levels deeper than 0.1 eV were 0.4 eV from measured ones on average, and anion vacancies' 0.2 eV; those tests had no larger supercell and no relaxation in the hybrid. This method failed a later check on impurities of many sorts, though it would have passed without the cases in Ge. It missed 6 of 24 measured levels, and we allowed at most a fifth. With each missed one put at a band edge, it was off by 19% of the gap on average, and a guess of mid-gap by 28%. That leaves out 82 more, which it hadn't settled or hadn't been run for. Of the 17 in hosts other than Ge it missed 3, and was off by 14%, against that guess's 25%."}, "notes": ["Only the nearest neighbours are listed, so longer bonds may be left out. An element's sites are numbered in the order in which the structure lists them.", "The remaining notes are on the crystal's structure and ground state.", "The gap in r²SCAN is typically 20 to 30% too narrow, by our tests."], "caution": "Some of these results are doubtful; see the notes after them.", "structure": {"cell": {"a": 8.753, "b": 5.594, "c": 5.045, "beta": 118.8}, "sites": [["B", "2a", 0, 0, 0], ["B", "2a", 0.1853, 0, 0.6569], ["B", "2a", 0.3835, 0, 0.6313], ["B", "2a", 0.694, 0, 0.8085], ["B", "4b", 0.0249, 0.1625, 0.324], ["B", "4b", 0.1327, 0.2567, 0.1186], ["B", "4b", 0.251, 0.2543, 0.5142], ["B", "4b", 0.3567, 0.161, 0.3041], ["C", "2a", 0.1965, 0, 0.9945], ["C", "2a", 0.5729, 0, 0.9234], ["C", "2a", 0.8176, 0, 0.701]], "relaxed_in": "r²SCAN", "starting_structure": "a calculated one from the Alexandria database"}, "values": {"host_band_gap_eV": 4.03, "stable_charges": [3, 1, -1], "further_charges_may_be_stable": true, "transition_levels": [{"charges": "+3/+1", "above_valence_band_eV": 0.05, "below_conduction_band_eV": 3.97}, {"charges": "+1/-1", "above_valence_band_eV": 1.93, "below_conduction_band_eV": 2.1}]}, "ground_state": {"method": "r²SCAN", "program": "our DFT code", "energy_above_hull_meV_per_atom": 0, "magnetic_order": "none"}, "notes_on_the_results": {"notes": ["Charges from +3 to −1 were calculated, in a supercell of 120 atoms whose images lie 10.1 Å apart. There, at one mean-value k-point, away from Γ, VASP relaxed 92 defect structures with PBEsol, and then, with r²SCAN, the best at each charge that the defect held. A relaxation stops, often at its first step in the second functional, once it is predicted to gain under 4 meV more in the first or 8 meV in the second, and that gain is counted. One that runs out of steps may have up to 50 meV left. The size correction (after Kumagai and Oba) uses a static permittivity of 7.3 to 8.2 by axis. Each of three sites of C had its own search through the charges. The numbers here are for the site C3, on which the defect costs least in r²SCAN, to within 0.05 eV, at a charge of −1.", "VASP then relaxed the perfect cell and five of the defect's structures in DD-RSH-CAM, on the same lattice. The perfect cell's atoms hardly moved. The valence-band top is the perfect cell's highest level, moved by r²SCAN's step from its k-point to the true top. The gap of 4.03 eV is DD-RSH-CAM's by our DFT code on r²SCAN's structure, less the 0.01 eV by which relaxing narrowed it at the cell's k-point. DD-RSH-CAM's share of exact exchange falls from 100% at short range to 15% at long range, which is the inverse of the crystal's electronic permittivity, and is half way between at 0.3 Å.", "With r²SCAN, VASP also relaxed the states that are stable or nearly so in a larger supercell, of 315 atoms whose images lie 13.3 Å apart, and corrected them likewise. That changed their energies by +0.03 eV at +3, −0.02 eV at +2, −0.06 eV at +1, −0.04 eV at 0 and −0.06 eV at −1. DD-RSH-CAM wasn't run in that cell, and its energies at those charges are given the same changes.", "As the Fermi level rises through the gap, the defect's charge goes from +3 to +1, then −1. (+3/+1) lies 0.05 eV above the valence-band top and 3.97 eV below the conduction-band bottom. It takes more than one electron at once (negative U), and there the charge +2 lies 0.24 eV higher. (+1/−1) lies 1.93 eV above the valence-band top and 2.10 eV below the conduction-band bottom. It takes more than one electron at once, but there the charge 0 lies 0.10 eV higher, so near that a negative U isn't shown.", "Counting from the valence-band top, the study from r²SCAN's energies, in HSE06's gap of 3.8 eV, has (+3/+1) at 0.07 eV; (+1/−1) at 1.84 eV. That puts (+3/+1) 3.73 eV and (+1/−1) 1.96 eV below HSE06's conduction-band bottom.", "At a charge of +3, it has 3 B at 1.60 to 1.70 Å, where C had 4 B at 1.43 to 1.61 Å (of which 1 B is now 2.45 Å away), and one B atom has moved 1.4 Å off its site. At a charge of +1, it has 2 B at 1.46 to 1.53 Å, where C had 4 B at 1.43 to 1.61 Å (of which 2 B are now 2.21 to 2.26 Å away), and lies 0.7 Å off the site. At a charge of −1, it has 1 B at 1.34 Å, where C had 4 B at 1.43 to 1.61 Å (of which 3 B are now 2.10 to 2.19 Å away), and lies 1.0 Å off the site.", "The defect's own relaxation in DD-RSH-CAM gained 0.01 eV at +3, 0.01 eV at +2, 0.02 eV at +1, 0.01 eV at 0 and 0.01 eV at −1.", "The following capture's numbers are only for information, and aren't settled, since one of its two states isn't counted as stable. At a charge of 0 the defect can capture a hole from the valence-band top, which frees 2.03 eV. The atoms then move, by 3.5 amu^½ Å in mass-weighted distance, and give 1.42 eV to phonons, so the emission peaks at 0.61 eV. By the forces that set off that motion, the phonons' mean energy is 55 meV, and so the Huang–Rhys factor is 26. That makes the band 0.66 eV wide at half its height in the cold, and 0.74 eV at 300 K. The two states' parabolas cross 0.07 eV up, which is the classical barrier to capture without light. Any error in DD-RSH-CAM's gap passes into these energies. This capture is at the level (+1/0), 2.03 eV above the valence-band top and 2.00 eV below the conduction-band bottom. That isn't among the levels above, since the state at a charge of 0 misses being stable by 0.10 eV where it comes nearest. In that state, with one unpaired electron and 63% of the atoms' spin on three B, it has 1 B at 1.35 Å, where C had 4 B at 1.43 to 1.61 Å (of which 3 B are now 2.09 to 2.17 Å away), and lies 0.9 Å off the site.", "That near the valence-band top, and at so high a charge, (+3/+1) may not lie in the gap at all, given the error of the correction for the cell's size.", "The levels on the other sites are only for information, and are from r²SCAN's energies in the first supercell, counted from HSE06's valence-band top. On C2 it costs 0.11 eV more in mid-gap, and has (+1/−1) at 1.86 eV. On C1 it costs 0.80 eV more in mid-gap, and has (+2/+1) at 0.22 eV; (+1/0) at 1.23 eV; (0/−1) at 1.97 eV; (−1/−2) at 3.16 eV; (−2/−3) at 3.56 eV.", "The functionals r²SCAN, HSE06 and DD-RSH-CAM agree that this defect can turn positive (a donor level) or negative (an acceptor level), but not on its charges: in r²SCAN and DD-RSH-CAM it is stable at a charge of +3, +1 and −1; in HSE06 at +1 and −1. A level counts here however deep it is, and needn't dope the crystal. Further charges may be stable in r²SCAN and DD-RSH-CAM. Of the levels that can be compared, (+1/−1) differs most: r²SCAN, HSE06 and DD-RSH-CAM put it 48%, 49% and 48% of the way up their gaps, and differ by 1% of the gap. These results aren't independent: each hybrid starts from r²SCAN's structures and spins and tries no other charge, and r²SCAN takes HSE06's band edges."]}, "run_times": {"this_property": ["Our DFT code, r²SCAN DFPT permittivity and Born charges with their ground state (15 atoms, 80 k-points, further k-points of its own for the field's response): 8 s on 16 vCPUs (AMD EPYC).", "Our DFT code, RPA@r²SCAN dielectric matrix at one q-point with its ground state (15 atoms, 4 k-points, 972 empty bands, 150 eV screening cutoff): 7 s on 16 vCPUs (AMD EPYC).", "Our DFT code, DD-RSH-CAM single point (15 atoms, 60 k-points): 17 s on 16 vCPUs (AMD EPYC).", "Our DFT code, DD-RSH-CAM's screened stand-in single point with band energies (15 atoms, 60 k-points, bands at 4 k-points): 29 s on 16 vCPUs (AMD EPYC).", "Our DFT code, r²SCAN single point (15 atoms, 80 k-points): 5 s on 4 vCPUs (AMD EPYC).", "Our DFT code, HSE06 single point with band energies (15 atoms, 60 k-points, bands at 4 k-points): 23 s on 16 vCPUs (AMD EPYC).", "Our DFT code, r²SCAN single point with band energies (15 atoms, 180 k-points, bands at 4 k-points): 7 s on 4 vCPUs (AMD EPYC).", "Our DFT code, r²SCAN DFPT Γ-point phonons, permittivity and Born charges with their ground state (15 atoms, 80 k-points, further k-points of its own for the field's response): 17 s on 16 vCPUs (AMD EPYC).", "pydefect, finite-size charge corrections, 105 runs: 2 to 5 s each on 4 vCPUs, summing to 4.5 min.", "Its runs, timed or not, include those on the perfect crystal, and the semilocal search for the defect's structures."]}}